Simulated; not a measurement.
{"formula": "C32H34Cl4O6W2", "space_group": "P-1", "property": "relaxed structure and formation energy", "method": {"name": "r²SCAN+rVV10", "program": "dft", "known_error": "On molecular and organic crystals with hydrogen in our tests, none with a Hubbard U, it put 14 formation energies 0.1 eV per atom below their measured enthalpies, and made volumes 5% too small, on average. Its competing phases and elements may have used any of our builds. Put on one zero, their energies agreed within 0.13 meV per atom in nine of ten, but about one magnetic run in fifty ended in another state."}, "notes": ["The values with spin–orbit coupling rest on a further run, with no atom moved. All the others leave it out.", "The hull is built from a list of measured and predicted phases of these elements, in the same method. Most of those were relaxed by a learned potential and then loosely by DFT, which in a few left the potential's cell as it was.", "In our tests the cohesive energies of 22 transition metals missed by 0.4 eV per atom on average, and a compound carries its elements' errors in proportion.", "The formation energy leaves out zero-point energy, which matters with so much hydrogen.", "The cohesive energy is relative to free atoms, and not to free molecules.", "An organic compound can lie far above the hull and still keep, since its bonds change only over high barriers.", "The groups are judged by their atoms' distances, and leave out bonds to metals.", "A label such as H1 counts that element's sites, in the structure's order.", "The formation energy is relative to bcc W, H₂ molecules, graphite, O₂ molecules and Cl₂ molecules.", "Our list of phases has no other structure of this formula, so none was compared.", "In a crystal of molecules, the gap in r²SCAN+rVV10 was typically 35 to 45% narrower than by G₀W₀ in our tests."], "structure": {"cell": {"a": 6.549, "b": 11.34, "c": 11.475, "alpha": 88.45, "beta": 84.5, "gamma": 85.25}, "sites": [["W", "2i", 0.0946, 0.2522, 0.2229], ["H", "2i", -0.0286, 0.1109, 0.7802], ["H", "2i", 0.1415, 0.7526, 0.1558], ["H", "2i", 0.1851, 0.3658, 0.4993], ["H", "2i", 0.252, 0.4873, 0.4083], ["H", "2i", 0.2031, 0.1603, 0.5108], ["H", "2i", 0.2989, 0.0304, 0.4366], ["H", "2i", 0.3139, 0.5385, 0.2194], ["H", "2i", 0.3327, 0.8055, 0.9898], ["H", "2i", 0.3752, 0.484, 0.077], ["H", "2i", 0.3584, 0.9933, 0.828], ["H", "2i", 0.4333, 0.9592, 0.2658], ["H", "2i", 0.4419, 0.4021, 0.4794], ["H", "2i", 0.4997, 0.3183, 0.9737], ["H", "2i", 0.3998, -0.0016, 0.1179], ["H", "2i", 0.4141, 0.1743, 0.9781], ["H", "2i", 0.4273, 0.5015, 0.8306], ["H", "2i", 0.4684, 0.1175, 0.5], ["C", "2i", 0.0139, 0.0432, 0.0371], ["C", "2i", 0.051, 0.7935, 0.2303], ["C", "2i", 0.0308, 0.6623, 0.9093], ["C", "2i", 0.042, 0.121, 0.1056], ["C", "2i", 0.0909, 0.8538, 0.6862], ["C", "2i", 0.0998, 0.6282, 0.6915], ["C", "2i", 0.3026, 0.3974, 0.435], ["C", "2i", 0.3307, 0.1209, 0.4528], ["C", "2i", 0.3457, 0.3173, 0.3331], ["C", "2i", 0.3616, 0.1908, 0.3417], ["C", "2i", 0.3949, 0.3513, 0.2129], ["C", "2i", 0.4146, 0.4747, 0.167], ["C", "2i", 0.4203, 0.146, 0.2273], ["C", "2i", 0.4379, 0.2451, 0.1469], ["C", "2i", 0.4752, 0.0204, 0.1944], ["C", "2i", 0.5079, 0.233, 0.0198], ["O", "2i", 0.0962, 0.6144, 0.9893], ["O", "2i", 0.1835, 0.9217, 0.6318], ["O", "2i", 0.2157, 0.5604, 0.6422], ["Cl", "2i", 0.1878, 0.7614, 0.3566], ["Cl", "2i", 0.1924, 0.2654, 0.7556]], "relaxed_in": "r²SCAN+rVV10", "before_relaxation": {"source": "a measured one from the Crystallography Open Database", "space_group": "P-1", "cell": {"a": 6.695, "b": 11.497, "c": 11.647, "alpha": 89, "beta": 84.61, "gamma": 84.98}, "sites": [["W", "2i", 0.0927, 0.2489, 0.2252], ["H", "2i", 0.0051, 0.1217, 0.7772], ["H", "2i", 0.1152, 0.7683, 0.1578], ["H", "2i", 0.2107, 0.3653, 0.4927], ["H", "2i", 0.2275, 0.4741, 0.4059], ["H", "2i", 0.2418, 0.1681, 0.5065], ["H", "2i", 0.2881, 0.0487, 0.4365], ["H", "2i", 0.3026, 0.5275, 0.2146], ["H", "2i", 0.3561, 0.767, 0.9889], ["H", "2i", 0.3653, 0.4779, 0.0875], ["H", "2i", 0.3861, 0.996, 0.796], ["H", "2i", 0.3902, 0.9725, 0.2457], ["H", "2i", 0.4239, 0.4162, 0.4601], ["H", "2i", 0.4345, 0.2979, 0.9795], ["H", "2i", 0.4451, 0.0119, 0.1149], ["H", "2i", 0.4573, 0.1589, 0.9947], ["H", "2i", 0.465, 0.5048, 0.8277], ["H", "2i", 0.4689, 0.112, 0.4819], ["C", "2i", 0.0145, 0.0428, 0.0381], ["C", "2i", 0.032, 0.7934, 0.2294], ["C", "2i", 0.0356, 0.6642, 0.8998], ["C", "2i", 0.0426, 0.1191, 0.1056], ["C", "2i", 0.089, 0.8554, 0.6852], ["C", "2i", 0.1012, 0.6344, 0.6873], ["C", "2i", 0.2962, 0.4006, 0.4312], ["C", "2i", 0.3375, 0.1244, 0.4508], ["C", "2i", 0.337, 0.3175, 0.33], ["C", "2i", 0.3584, 0.1918, 0.3409], ["C", "2i", 0.3814, 0.3498, 0.2135], ["C", "2i", 0.3975, 0.4736, 0.1679], ["C", "2i", 0.4137, 0.1475, 0.2274], ["C", "2i", 0.4308, 0.2449, 0.1451], ["C", "2i", 0.4706, 0.0234, 0.1953], ["C", "2i", 0.4971, 0.2327, 0.0225], ["O", "2i", 0.1039, 0.6132, 0.9769], ["O", "2i", 0.1789, 0.9218, 0.6312], ["O", "2i", 0.2141, 0.5702, 0.6375], ["Cl", "2i", 0.1766, 0.7674, 0.3468], ["Cl", "2i", 0.1854, 0.28, 0.7575]]}}, "values": {"formation_energy_eV_per_atom": -0.18, "energy_above_hull_meV_per_atom": 262, "cohesive_energy_eV_per_atom": 4.86, "band_gap_eV": 2.34, "gap_is_direct": false, "least_direct_gap_eV": 2.37, "density_g_per_cm3": 2.01, "volume_Å3_per_atom": 10.84, "magnetic_order": "none", "formation_energy_with_spin_orbit_eV_per_atom": -0.178, "band_gap_with_spin_orbit_eV": 2.34, "least_direct_gap_with_spin_orbit_eV": 2.37, "covalent_groups_of_non_metals_per_formula_unit": {"CH2Cl2": 2, "C10H15": 2, "C4": 1, "CO": 6}, "dimensions_of_bonding": 0, "is_polar": false, "nearest_neighbours_Å": {"H–C": 1.08, "C–O": 1.15, "C–C": 1.23, "C–Cl": 1.77, "W–C": 1.99}, "neighbours": {"W": "9 C at 1.99 to 2.37 Å", "H1, H2, H3, H4, H5, H6, H7, H8, H9, H10, H11, H12, H13, H14, H15, H16 and H17": "1 C at 1.08 to 1.09 Å", "C1": "2 C at 1.23 and 1.35 Å (179° apart)", "C2": "2 H at 1.08 and 1.09 Å (112° apart) and 2 Cl at 1.77 and 1.79 Å (Cl–C–Cl 112°)", "C3, C5 and C6": "1 O at 1.15 Å and 1 W at 1.99 Å (O–C–W 174 to 179°)", "C4": "1 C at 1.23 Å and 1 W at 2.10 Å (C–C–W 179°)", "C7, C8, C12, C15 and C16": "3 H at 1.09 Å and 1 C at 1.49 Å", "C9, C10, C11, C13 and C14": "3 C at 1.43 to 1.49 Å and 1 W at 2.33 to 2.37 Å", "O1, O2 and O3": "1 C at 1.15 Å", "Cl1 and Cl2": "1 C at 1.77 to 1.79 Å"}, "lowest_mixture_of_other_formulas": [{"formula": "CH4", "space_group": "I-43m", "share_of_atoms": 0.475, "formation_energy_eV_per_atom": -0.258, "structure_is_from": "the Materials Project"}, {"formula": "C", "share_of_atoms": 0.315}, {"formula": "(H3O)Cl", "space_group": "R3m", "share_of_atoms": 0.093, "formation_energy_eV_per_atom": -0.969, "structure_is_from": "the Materials Project"}, {"formula": "WO2Cl2", "space_group": "Cc", "share_of_atoms": 0.082, "formation_energy_eV_per_atom": -1.815, "structure_is_from": "our own calculations"}, {"formula": "W17O47", "space_group": "P2/m", "share_of_atoms": 0.035, "formation_energy_eV_per_atom": -2.324, "structure_is_from": "the Materials Project"}], "energy_above_that_mixture_meV_per_atom": 262}, "measured": ["Measured at 120 K: a = 6.695 Å, b = 11.497 Å, c = 11.647 Å, α = 89.00°, β = 84.61° and γ = 84.98° (Roberts et al., Dalton Transactions, 2003; COD 7012547). The relaxed volume is 4.9% smaller. In the measured cell, the relaxed fractional coordinates put every atom but H within 0.18 Å of its measured place, and every H within 0.52 Å. A measured place of H is often rough, above all where it was found with X-rays, which hardly see H and put it too near the atom that it is bonded to."], "notes_on_the_results": {"notes": ["DFT reaches this structure both by itself and after a learned potential has taken the relaxation's first steps. No distortion of lower symmetry was looked for, except any that an order of spins or orbitals brings, so the crystal may be unstable against one.", "The strongest bonds, judged by their lengths, form separate W₂H₃₀C₃₀O₆ and CH₂Cl₂ groups, and the shortest contact between those is H–H at 2.27 Å. Between atoms other than H it is O–O at 2.97 Å.", "No moments survive from a start with parallel spins.", "The band gap is indirect, from the zone-boundary point k = (0, 0, 0.5) to the zone-boundary point k = (0.5, 0.5, 0.5). The least direct gap lies at the zone-boundary point k = (0.5, 0.5, 0.5). Here k is in the reciprocal axes of the conventional cell."]}, "run_times": {"relaxation_and_ground_state": ["The learned potential PET-MAD, first guess at the structure, which DFT may not use (78 atoms): 88 s on 4 vCPUs (AMD EPYC).", "r²SCAN+rVV10 single point, 3 runs (78 atoms): from 9 s (8 k-points) to 39 s (12 k-points, spin-polarised) on 16 vCPUs (Intel Xeon), summing to 78 s.", "r²SCAN+rVV10 relaxation, 4 runs (78 atoms): from 10 s (12 k-points, 2 steps) to 91 s (12 k-points, 14 steps) on 16 vCPUs, summing to 2.6 min.", "r²SCAN+rVV10 single point with band energies, 2 runs (78 atoms, 12 k-points): 23 s (bands at 45 k-points) and 83 s (bands at 83 k-points) on 16 vCPUs.", "r²SCAN+rVV10+SOC single point with band energies (78 atoms, 8 k-points, bands at 9 k-points): 21 s on 16 vCPUs (AMD EPYC).", "Together these used 1.7 vCPU-hours."]}}